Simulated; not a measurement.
{"material": "NbAl₃ on AlAs(001)", "family": "metallic compounds on III–V and II–VI semiconductors", "design": {"semiconductor": "AlAs", "face": "(001)", "contact": "NbAl3"}, "name": "NbAl₃ on AlAs(001)", "semiconductor": "AlAs", "semiconductor_face": "(001)", "contact": "NbAl3", "contact_structure": "D0₂₂", "contact_space_group": "I4/mmm", "spin": "none, so any magnetic order is left out", "terminating_element": null, "segregated_element": null, "method": "Periodic cells of alternating semiconductor and contact, each with two interfaces and its own orientation of the contact, which takes the strain. The learned potential PET-MAD chose each cell's endings and arrangement. Our DFT code then relaxed all but the semiconductor's middle in r²SCAN (PAW, 480 eV). A barrier joins r²SCAN's Fermi level to the bulk's HSE06 band edges through the electrostatic potential in that middle, with spin–orbit coupling in the valence edge. It and the interface energy are means of the cell's two interfaces. The interface energy is against the bulk semiconductor and the strained contact, whose strain energy is the learned potential's, at the chemical potentials given, which are in the middle of any range that is left free, and against the pure element for any added atoms. That with no reservoir has each cell at the potentials that favour it least, of those that the two crystals allow. A relaxation has settled once its forces are under 0.12 eV/Å and the next step promises under 0.03 eV, or once they are under 0.35 eV/Å and two steps have gained under 0.03 eV.", "check_against_measurements": {"summary": "This method failed its comparison with measurements on such contacts. Against 47 published barriers of cleanly laid contacts on III–V crystals, nearly all pure metals and two on an antimony-covered face, it was 0.30 eV off (root mean square), and 0.19 eV too low on average. The difference between two contacts on one crystal was 0.22 eV off, which is worse than the 0.17 eV of predicting none, though the difference between two semiconductors under one metal did beat that. These compounds, the ordered alloys and interface energies are unchecked. So these values are this method's, and aren't known to be a real contact's.", "properties": {}}, "notes": ["arsenic's chemical potential is against its layers as r²SCAN relaxed them, which lie much further apart than in grey arsenic", "every interface is clean and at 0 K; the search lets the outer 3 to 4 Å of each crystal mix, which for a reactive metal can take up most or all of the contact, as that may be only 11 Å thick", "the search is short and can miss the lowest arrangement, and the barriers have no image lowering or band bending", "the k-mesh is shifted to leave out the zone's centre, so states at a band's very edge aren't sampled; a negative barrier means that the Fermi level lies in the band, and its size is rough", "VASP supplied the band edges' small steps from the k-mesh to the true extrema, and the spin–orbit shift"], "electron_barrier_eV": 0.36, "hole_barrier_eV": 1.63, "hse06_band_gap_eV": 1.99, "interface_energy_J_per_m2": 1.25, "interface_energy_with_no_reservoir_J_per_m2": 1.33, "values_are": "means over the cells", "cells_without_a_result": 0, "barrier_standard_error_eV": 0.27, "barrier_standard_error_is": "from these cells' scatter", "chemical_potentials_against_the_elements_eV": {"Al": -0.32, "As": -0.93, "Nb": -0.96}, "cells": [{"contact_face": "(001)", "contact_strains_percent": [4.7, 4.7], "area_angstrom2": 64.4, "formula": "Al74As36Nb12", "electron_barrier_eV": 0.09, "hole_barrier_eV": 1.9, "interface_energy_J_per_m2": 1.23, "k_mesh": [4, 4, 1], "largest_force_eV_per_angstrom": 0.088, "relaxation_settled": true, "thickest_mixed_layer_angstrom": 0.0, "contact_atoms": 54, "contact_atoms_over_3.6_angstrom_from_the_semiconductors": 40, "structure_from_the_learned_potential": {"lattice_angstrom": [[8.028, 0.0, 0.0], [0.0, 8.028, 0.0], [-4.021, -4.018, 38.651]], "species": ["Al", "Al", "Al", "Al", "Nb", "Nb", "Nb", "Nb", "Al", "Al", "Al", "Al", "Al", "Al", "Al", "As", "As", "As", "As", "Al", "Al", "Al", "Al", "As", "As", "As", "As", "Al", "Al", "Al", "Al", "As", "As", "As", "As", "Al", "Al", "Al", "Al", "As", "As", "As", "As", "Al", "Al", "Al", "Al", "As", "As", "As", "As", "Al", "Al", "Al", "Al", "As", "As", "As", "As", "Al", "Al", "Al", "Al", "As", "As", "As", "As", "Al", "Al", "Al", "Al", "As", "As", "As", "As", "Al", "Al", "Al", "Al", "As", "As", "As", "As", "Al", "Al", "Al", "Al", "Al", "Al", "Al", "Nb", "Nb", "Nb", "Nb", "Al", "Al", "Al", "Al", "Al", "Al", "Al", "Al", "Al", "Al", "Al", "Al", "Al", "Al", "Al", "Al", "Nb", "Nb", "Nb", "Nb", "Al", "Al", "Al", "Al", "Al", "Al", "Al", "Al"], "cartesian_positions_angstrom": [[4.005, 6.024, -15.258], [0.017, 6.024, -15.257], [4.103, 2.01, -15.172], [7.948, 2.011, -15.172], [6.025, 4.084, -15.11], [6.025, 7.964, -15.111], [2.014, 3.999, -15.026], [2.012, 0.022, -15.027], [6.022, 6.023, -13.257], [2.009, 6.026, -13.232], [2.01, 2.01, -13.208], [4.11, 0.05, -13.086], [4.11, 3.964, -13.084], [7.937, 0.051, -13.083], [7.938, 3.964, -13.082], [4.01, 2.003, -11.432], [8.035, 2.006, -11.429], [4.001, 6.017, -11.42], [8.03, 6.018, -11.42], [2.009, 2.004, -9.955], [6.02, 2.009, -9.977], [6.015, 6.022, -9.906], [2.002, 6.019, -9.89], [6.02, 3.998, -8.542], [6.02, 0.018, -8.542], [2.006, 3.995, -8.528], [2.006, 0.014, -8.526], [8.026, 4.014, -7.092], [4.013, 4.013, -7.092], [4.014, 0.003, -7.092], [8.026, 0.002, -7.092], [4.016, 6.021, -5.691], [4.015, 2.007, -5.689], [8.025, 6.021, -5.69], [8.026, 2.007, -5.69], [6.021, 2.007, -4.257], [6.021, 6.021, -4.257], [2.007, 2.007, -4.257], [2.007, 6.021, -4.257], [6.021, 4.014, -2.838], [6.021, 0.0, -2.838], [2.007, 4.014, -2.838], [2.007, 0.0, -2.838], [0.0, 0.0, -1.419], [0.0, 4.014, -1.419], [4.014, 0.0, -1.419], [4.014, 4.014, -1.419], [0.0, 2.007, 0.0], [0.0, 6.021, 0.0], [4.014, 2.007, 0.0], [4.014, 6.021, 0.0], [2.007, 6.021, 1.419], [2.007, 2.007, 1.419], [6.021, 6.021, 1.419], [6.021, 2.007, 1.419], [2.007, 0.0, 2.838], [2.007, 4.014, 2.838], [6.021, 0.0, 2.838], [6.021, 4.014, 2.838], [4.014, 4.014, 4.257], [4.014, 0.0, 4.257], [8.028, 4.014, 4.257], [8.028, 0.0, 4.257], [4.014, 6.018, 5.691], [4.014, 2.009, 5.691], [8.028, 6.019, 5.689], [8.028, 2.007, 5.689], [2.006, 2.008, 7.091], [6.023, 2.007, 7.091], [2.007, 6.02, 7.09], [6.022, 6.021, 7.091], [6.042, 8.027, 8.528], [1.99, 4.014, 8.54], [1.993, -0.0, 8.527], [6.038, 4.013, 8.54], [4.017, 0.001, 9.887], [4.014, 4.015, 9.903], [8.027, 4.013, 9.972], [0.005, 8.027, 9.956], [4.016, 6.029, 11.418], [4.014, 1.999, 11.418], [0.001, 2.002, 11.431], [0.001, 6.022, 11.431], [6.071, 2.099, 13.082], [1.957, 5.925, 13.083], [6.072, 5.926, 13.084], [1.958, 2.099, 13.084], [0.001, 8.026, 13.207], [4.014, 8.026, 13.236], [4.015, 4.012, 13.261], [6.043, 0.0, 15.03], [1.988, -0.001, 15.031], [5.957, 4.014, 15.113], [2.077, 4.016, 15.115], [0.003, 5.934, 15.17], [0.003, 2.092, 15.171], [4.017, 6.033, 15.257], [4.016, 1.993, 15.258], [4.018, 4.016, 17.253], [4.017, 0.0, 17.246], [0.001, 4.015, 17.225], [-0.001, 0.002, 17.212], [2.003, 2.009, 17.236], [2.003, 6.018, 17.24], [6.025, 2.009, 17.238], [6.026, 6.018, 17.241], [2.008, 4.013, 19.326], [2.003, -0.0, 19.316], [6.02, 4.018, 19.336], [6.025, -0.005, 19.327], [-0.001, 6.022, 19.327], [-0.01, 2.006, 19.316], [4.016, 6.031, 19.34], [4.024, 1.997, 19.327], [2.006, 6.022, 21.423], [2.006, 2.005, 21.396], [6.021, 6.025, 21.437], [6.021, 2.006, 21.403], [-0.0, 4.016, 21.411], [0.0, -0.006, 21.41], [4.01, 4.016, 21.415], [4.009, -0.006, 21.414]]}, "structure_relaxed_in_r2scan": {"lattice_angstrom": [[8.028, 0.0, 0.0], [0.0, 8.028, 0.0], [-4.02, -4.021, 38.709]], "species": ["Al", "Al", "Al", "Al", "Nb", "Nb", "Nb", "Nb", "Al", "Al", "Al", "Al", "Al", "Al", "Al", "As", "As", "As", "As", "Al", "Al", "Al", "Al", "As", "As", "As", "As", "Al", "Al", "Al", "Al", "As", "As", "As", "As", "Al", "Al", "Al", "Al", "As", "As", "As", "As", "Al", "Al", "Al", "Al", "As", "As", "As", "As", "Al", "Al", "Al", "Al", "As", "As", "As", "As", "Al", "Al", "Al", "Al", "As", "As", "As", "As", "Al", "Al", "Al", "Al", "As", "As", "As", "As", "Al", "Al", "Al", "Al", "As", "As", "As", "As", "Al", "Al", "Al", "Al", "Al", "Al", "Al", "Nb", "Nb", "Nb", "Nb", "Al", "Al", "Al", "Al", "Al", "Al", "Al", "Al", "Al", "Al", "Al", "Al", "Al", "Al", "Al", "Al", "Nb", "Nb", "Nb", "Nb", "Al", "Al", "Al", "Al", "Al", "Al", "Al", "Al"], "cartesian_positions_angstrom": [[4.005, 6.027, -15.297], [0.021, 6.024, -15.295], [4.098, 2.011, -15.21], [7.956, 2.013, -15.209], [6.027, 4.076, -15.145], [6.027, 7.977, -15.149], [2.015, 4.014, -15.092], [2.011, 0.009, -15.095], [6.026, 6.026, -13.317], [2.012, 6.027, -13.29], [2.012, 2.012, -13.287], [4.106, 0.054, -13.112], [4.107, 3.968, -13.106], [7.944, 0.055, -13.107], [7.947, 3.969, -13.11], [4.004, 2.009, -11.427], [8.038, 2.01, -11.426], [3.999, 6.024, -11.409], [8.04, 6.024, -11.407], [2.007, 2.009, -9.954], [6.021, 2.009, -9.979], [6.02, 6.024, -9.897], [2.006, 6.023, -9.866], [6.019, 3.998, -8.528], [6.018, 0.021, -8.527], [2.005, 3.998, -8.506], [2.006, 0.02, -8.505], [8.024, 4.012, -7.095], [4.016, 4.011, -7.096], [4.016, 0.005, -7.094], [8.024, 0.005, -7.095], [4.016, 6.022, -5.681], [4.016, 2.009, -5.674], [8.025, 6.022, -5.68], [8.025, 2.008, -5.674], [6.021, 2.007, -4.257], [6.021, 6.021, -4.257], [2.007, 2.007, -4.257], [2.007, 6.021, -4.257], [6.021, 4.014, -2.838], [6.021, 0.0, -2.838], [2.007, 4.014, -2.838], [2.007, 0.0, -2.838], [0.0, 0.0, -1.419], [0.0, 4.014, -1.419], [4.014, 0.0, -1.419], [4.014, 4.014, -1.419], [0.0, 2.007, 0.0], [0.0, 6.021, 0.0], [4.014, 2.007, 0.0], [4.014, 6.021, 0.0], [2.007, 6.021, 1.419], [2.007, 2.007, 1.419], [6.021, 6.021, 1.419], [6.021, 2.007, 1.419], [2.007, 0.0, 2.838], [2.007, 4.014, 2.838], [6.021, 0.0, 2.838], [6.021, 4.014, 2.838], [4.014, 4.014, 4.257], [4.014, 0.0, 4.257], [8.028, 4.014, 4.257], [8.028, 0.0, 4.257], [4.015, 6.019, 5.678], [4.015, 2.009, 5.678], [8.028, 6.018, 5.672], [8.029, 2.009, 5.672], [2.004, 2.01, 7.092], [6.026, 2.009, 7.091], [2.004, 6.018, 7.09], [6.025, 6.017, 7.092], [6.042, 8.027, 8.499], [1.99, 4.014, 8.52], [1.99, -0.001, 8.499], [6.041, 4.013, 8.521], [4.016, -0.001, 9.857], [4.015, 4.013, 9.887], [8.03, 4.012, 9.97], [0.002, 8.027, 9.947], [4.015, 6.033, 11.396], [4.015, 1.993, 11.395], [0.002, 1.997, 11.414], [0.003, 6.029, 11.415], [6.071, 2.09, 13.095], [1.959, 5.933, 13.098], [6.073, 5.931, 13.091], [1.959, 2.094, 13.093], [0.001, 8.027, 13.271], [4.014, 8.026, 13.277], [4.015, 4.012, 13.301], [6.029, -0.003, 15.076], [2.003, 0.001, 15.079], [5.966, 4.012, 15.129], [2.064, 4.012, 15.133], [0.002, 5.94, 15.191], [0.0, 2.083, 15.19], [4.014, 6.034, 15.278], [4.017, 1.99, 15.276], [4.018, 4.012, 17.251], [4.018, -0.003, 17.259], [-0.0, 4.012, 17.214], [-0.0, -0.003, 17.227], [1.998, 2.012, 17.247], [1.999, 6.012, 17.251], [6.032, 2.012, 17.245], [6.033, 6.012, 17.241], [2.005, 4.015, 19.343], [2.005, -0.005, 19.344], [6.025, 4.016, 19.341], [6.026, -0.006, 19.343], [-0.003, 6.023, 19.344], [-0.001, 2.0, 19.343], [4.021, 6.022, 19.345], [4.019, 2.001, 19.344], [2.008, 6.021, 21.474], [2.007, 2.002, 21.438], [6.023, 6.02, 21.461], [6.023, 2.002, 21.428], [0.01, 4.022, 21.437], [0.008, -0.012, 21.447], [4.007, 4.023, 21.442], [4.008, -0.011, 21.443]]}}, {"contact_face": "(100)", "contact_strains_percent": [4.7, -6.4], "area_angstrom2": 64.4, "formula": "Al74As36Nb12", "electron_barrier_eV": 0.64, "hole_barrier_eV": 1.36, "interface_energy_J_per_m2": 1.28, "rough_electron_barriers_at_the_semiconductors_upper_and_lower_faces_from_the_field_in_its_middle_eV": [0.43, 0.85], "k_mesh": [4, 4, 1], "largest_force_eV_per_angstrom": 0.043, "relaxation_settled": true, "thickest_mixed_layer_angstrom": 0.0, "contact_atoms": 54, "contact_atoms_over_3.6_angstrom_from_the_semiconductors": 40, "structure_from_the_learned_potential": {"lattice_angstrom": [[8.028, 0.0, 0.0], [0.0, 8.028, 0.0], [-4.017, 0.004, 37.952]], "species": ["Al", "Al", "Al", "Al", "Al", "Al", "Nb", "Nb", "Nb", "Nb", "Al", "Al", "Al", "Al", "Al", "Al", "As", "As", "As", "As", "Al", "Al", "Al", "Al", "As", "As", "As", "As", "Al", "Al", "Al", "Al", "As", "As", "As", "As", "Al", "Al", "Al", "Al", "As", "As", "As", "As", "Al", "Al", "Al", "Al", "As", "As", "As", "As", "Al", "Al", "Al", "Al", "As", "As", "As", "As", "Al", "Al", "Al", "Al", "As", "As", "As", "As", "Al", "Al", "Al", "Al", "As", "As", "As", "As", "Al", "Al", "Al", "Al", "As", "As", "As", "As", "Al", "Al", "Al", "Al", "Al", "Al", "Al", "Al", "Nb", "Nb", "Al", "Al", "Al", "Al", "Al", "Al", "Nb", "Nb", "Al", "Al", "Al", "Al", "Al", "Al", "Nb", "Nb", "Al", "Al", "Al", "Al", "Al", "Al", "Nb", "Nb", "Al", "Al", "Al", "Al"], "cartesian_positions_angstrom": [[2.012, 4.012, -15.213], [6.026, 4.012, -15.213], [4.017, 1.987, -15.204], [8.03, 1.987, -15.204], [4.017, 6.037, -15.204], [8.031, 6.037, -15.204], [6.025, 8.024, -15.125], [2.011, 8.024, -15.125], [4.018, 4.012, -13.343], [8.032, 4.012, -13.343], [2.009, 2.052, -13.328], [2.008, 5.971, -13.325], [6.022, 2.052, -13.328], [6.022, 5.971, -13.325], [4.016, 8.023, -13.046], [8.029, 8.023, -13.046], [4.012, 2.036, -11.435], [8.026, 2.036, -11.434], [8.025, 5.984, -11.432], [4.011, 5.984, -11.432], [6.018, 6.027, -9.94], [2.005, 1.998, -9.942], [6.018, 1.998, -9.942], [2.005, 6.027, -9.94], [2.005, 4.012, -8.542], [6.019, 4.012, -8.541], [2.006, 8.027, -8.527], [6.02, 8.027, -8.527], [4.012, 4.013, -7.107], [8.026, 4.014, -7.107], [4.013, 0.0, -7.096], [8.026, 0.0, -7.096], [4.014, 6.018, -5.691], [4.013, 2.008, -5.69], [8.027, 6.018, -5.69], [8.027, 2.008, -5.69], [6.021, 2.007, -4.257], [6.021, 6.021, -4.257], [2.007, 2.007, -4.257], [2.007, 6.021, -4.257], [6.021, 4.014, -2.838], [6.021, 0.0, -2.838], [2.007, 4.014, -2.838], [2.007, 0.0, -2.838], [0.0, 0.0, -1.419], [0.0, 4.014, -1.419], [4.014, 0.0, -1.419], [4.014, 4.014, -1.419], [0.0, 2.007, 0.0], [0.0, 6.021, 0.0], [4.014, 2.007, 0.0], [4.014, 6.021, 0.0], [2.007, 6.021, 1.419], [2.007, 2.007, 1.419], [6.021, 6.021, 1.419], [6.021, 2.007, 1.419], [2.007, 0.0, 2.838], [2.007, 4.014, 2.838], [6.021, 0.0, 2.838], [6.021, 4.014, 2.838], [4.014, 4.014, 4.257], [4.014, 0.0, 4.257], [8.028, 4.014, 4.257], [8.028, 0.0, 4.257], [4.014, 6.019, 5.694], [4.014, 2.007, 5.695], [8.028, 6.019, 5.694], [8.028, 2.007, 5.695], [6.021, 6.026, 7.096], [2.008, 6.026, 7.096], [6.021, 2.002, 7.097], [2.007, 2.002, 7.097], [6.02, 4.014, 8.539], [2.007, 4.014, 8.539], [6.024, 8.027, 8.536], [2.01, 8.027, 8.537], [4.013, 4.014, 9.932], [-0.001, 4.014, 9.932], [0.003, 0.002, 9.935], [4.017, 8.029, 9.935], [4.014, 6.004, 11.412], [4.015, 2.025, 11.412], [0.0, 6.004, 11.411], [0.002, 2.025, 11.412], [6.02, 5.978, 13.014], [2.006, 5.978, 13.014], [6.021, 2.049, 13.015], [2.007, 2.049, 13.015], [4.015, 8.028, 13.169], [0.001, 8.028, 13.169], [6.022, 4.014, 14.929], [2.009, 4.014, 14.929], [6.022, 0.001, 14.995], [2.008, 0.001, 14.995], [4.015, 2.032, 15.143], [0.002, 2.032, 15.143], [0.004, 6.001, 15.143], [4.017, 6.001, 15.143], [6.022, 2.015, 16.999], [2.008, 2.015, 16.999], [4.016, 4.015, 16.999], [0.002, 4.015, 16.999], [6.023, 6.02, 17.002], [2.009, 6.02, 17.002], [4.015, 0.004, 17.005], [0.002, 0.004, 17.005], [4.015, 6.031, 18.929], [0.001, 6.031, 18.929], [2.008, 0.002, 18.951], [6.022, 0.002, 18.951], [4.015, 2.002, 18.93], [0.001, 2.002, 18.93], [2.008, 4.017, 18.914], [6.022, 4.017, 18.914], [2.007, 2.007, 20.844], [6.021, 2.007, 20.844], [0.0, 4.015, 20.827], [4.014, 4.015, 20.827], [2.007, 6.027, 20.846], [6.021, 6.027, 20.846], [0.002, 0.002, 20.883], [4.016, 0.002, 20.883]]}, "structure_relaxed_in_r2scan": {"lattice_angstrom": [[8.028, 0.0, 0.0], [0.0, 8.028, 0.0], [-4.01, 0.007, 37.955]], "species": ["Al", "Al", "Al", "Al", "Al", "Al", "Nb", "Nb", "Nb", "Nb", "Al", "Al", "Al", "Al", "Al", "Al", "As", "As", "As", "As", "Al", "Al", "Al", "Al", "As", "As", "As", "As", "Al", "Al", "Al", "Al", "As", "As", "As", "As", "Al", "Al", "Al", "Al", "As", "As", "As", "As", "Al", "Al", "Al", "Al", "As", "As", "As", "As", "Al", "Al", "Al", "Al", "As", "As", "As", "As", "Al", "Al", "Al", "Al", "As", "As", "As", "As", "Al", "Al", "Al", "Al", "As", "As", "As", "As", "Al", "Al", "Al", "Al", "As", "As", "As", "As", "Al", "Al", "Al", "Al", "Al", "Al", "Al", "Al", "Nb", "Nb", "Al", "Al", "Al", "Al", "Al", "Al", "Nb", "Nb", "Al", "Al", "Al", "Al", "Al", "Al", "Nb", "Nb", "Al", "Al", "Al", "Al", "Al", "Al", "Nb", "Nb", "Al", "Al", "Al", "Al"], "cartesian_positions_angstrom": [[2.008, 4.011, -15.225], [6.021, 4.011, -15.225], [4.015, 1.989, -15.205], [8.029, 1.989, -15.205], [4.015, 6.032, -15.205], [8.029, 6.032, -15.205], [6.022, 8.024, -15.139], [2.008, 8.024, -15.139], [4.014, 4.011, -13.367], [8.028, 4.011, -13.367], [2.008, 2.078, -13.374], [2.008, 5.942, -13.374], [6.022, 2.078, -13.374], [6.022, 5.942, -13.374], [4.015, 8.024, -13.031], [8.028, 8.024, -13.031], [4.015, 2.037, -11.425], [8.029, 2.037, -11.425], [8.029, 5.986, -11.425], [4.015, 5.986, -11.425], [6.022, 6.035, -9.941], [2.008, 1.988, -9.942], [6.021, 1.988, -9.942], [2.008, 6.035, -9.941], [2.007, 4.012, -8.537], [6.021, 4.012, -8.537], [2.007, 8.025, -8.5], [6.021, 8.025, -8.5], [4.014, 4.012, -7.112], [8.028, 4.012, -7.112], [4.014, -0.001, -7.088], [8.028, -0.001, -7.088], [4.014, 6.014, -5.674], [4.014, 2.012, -5.674], [8.028, 6.014, -5.674], [8.028, 2.012, -5.674], [6.021, 2.007, -4.257], [6.021, 6.021, -4.257], [2.007, 2.007, -4.257], [2.007, 6.021, -4.257], [6.021, 4.014, -2.838], [6.021, 0.0, -2.838], [2.007, 4.014, -2.838], [2.007, 0.0, -2.838], [0.0, 0.0, -1.419], [0.0, 4.014, -1.419], [4.014, 0.0, -1.419], [4.014, 4.014, -1.419], [0.0, 2.007, 0.0], [0.0, 6.021, 0.0], [4.014, 2.007, 0.0], [4.014, 6.021, 0.0], [2.007, 6.021, 1.419], [2.007, 2.007, 1.419], [6.021, 6.021, 1.419], [6.021, 2.007, 1.419], [2.007, 0.0, 2.838], [2.007, 4.014, 2.838], [6.021, 0.0, 2.838], [6.021, 4.014, 2.838], [4.014, 4.014, 4.257], [4.014, 0.0, 4.257], [8.028, 4.014, 4.257], [8.028, 0.0, 4.257], [4.015, 6.017, 5.684], [4.015, 2.011, 5.683], [8.029, 6.017, 5.684], [8.029, 2.011, 5.684], [6.022, 6.016, 7.104], [2.008, 6.016, 7.104], [6.022, 2.012, 7.104], [2.008, 2.012, 7.104], [6.023, 4.014, 8.549], [2.009, 4.014, 8.549], [6.024, 8.028, 8.511], [2.01, 8.028, 8.511], [4.016, 4.015, 9.974], [0.003, 4.015, 9.974], [0.004, 0.002, 9.923], [4.017, 8.029, 9.923], [4.018, 6.025, 11.412], [4.018, 2.006, 11.412], [0.004, 6.025, 11.412], [0.004, 2.006, 11.412], [6.025, 5.994, 13.064], [2.011, 5.994, 13.064], [6.024, 2.038, 13.065], [2.011, 2.038, 13.065], [4.017, 8.03, 13.214], [0.004, 8.03, 13.214], [6.025, 4.017, 14.917], [2.011, 4.017, 14.917], [6.024, 0.003, 15.022], [2.011, 0.003, 15.022], [4.018, 2.058, 15.134], [0.004, 2.058, 15.134], [0.004, 5.976, 15.134], [4.018, 5.976, 15.134], [6.025, 2.014, 16.998], [2.011, 2.014, 16.998], [4.018, 4.017, 16.988], [0.004, 4.017, 16.988], [6.025, 6.02, 16.997], [2.011, 6.02, 16.997], [4.018, 0.004, 17.014], [0.004, 0.004, 17.014], [4.018, 6.029, 18.923], [0.004, 6.029, 18.923], [2.011, 0.004, 18.924], [6.025, 0.004, 18.924], [4.018, 2.006, 18.923], [0.004, 2.006, 18.923], [2.011, 4.018, 18.92], [6.025, 4.018, 18.92], [2.011, 2.004, 20.85], [6.025, 2.004, 20.85], [0.004, 4.018, 20.801], [4.018, 4.018, 20.801], [2.011, 6.031, 20.849], [6.025, 6.031, 20.849], [0.005, 0.004, 20.876], [4.018, 0.004, 20.876]]}}], "notes_on_the_results": {"notes": ["the search could add or remove atoms at the chemical potentials given, as if from a reservoir, and the interface energy includes what that gained; had the two crystals been their only source, with pure elements left over, the same cells would give 1.33 J/m², or less if those elements reacted in turn"]}, "run_times": ["structure search with the learned potential PET-MAD, 6 runs (112 to 172 atoms): 432 to 960 s each on 16 vCPUs (AMD EPYC, Intel Xeon).", "r²SCAN relaxation in our DFT code, 2 runs (122 atoms): 55 to 82 s each on 16 vCPUs (AMD EPYC, Intel Xeon).", "r²SCAN single point in our DFT code (122 atoms): 600 s on 16 vCPUs (Intel Xeon).", "r²SCAN single point in our DFT code (122 atoms): 88 s on 16 vCPUs (AMD EPYC)."]}